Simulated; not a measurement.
{"formula": "Sc3Rh2Si2", "space_group": "Pbcm", "property": "relaxed structure and formation energy", "method": {"name": "r²SCAN", "program": "dft", "known_error": "On alloys and other crystals with few anions or none in our tests, it missed measured formation enthalpies by 0.05 eV per atom and volumes by 1.5% on average. Its competing phases and elements may have used any of our builds. Put on one zero, their energies agreed within 0.13 meV per atom in nine of ten, but about one magnetic run in fifty ended in another state."}, "notes": ["A learned potential took the relaxation's first steps, and DFT finished it. No distortion of lower symmetry was looked for, except any that an order of spins or orbitals brings, so the crystal may be unstable against one.", "The hull is built from a list of measured and predicted phases of these elements, in the same method. Most of those were relaxed by a learned potential and then loosely by DFT, which in a few left the potential's cell as it was.", "In our tests the cohesive energies of 22 transition metals missed by 0.4 eV per atom on average, and a compound carries its elements' errors in proportion.", "The states at the Fermi level are averaged over about 0.1 eV.", "A label such as Sc1 counts that element's sites, in the structure's order.", "The formation energy is relative to hcp Sc (ferromagnetic in r²SCAN, unlike the real metal; the moments lower that metal by about 40 meV per Sc atom), fcc Rh and diamond Si.", "Our list of phases has no other structure of this formula, so none was compared."], "caution": "Some of these results are doubtful; see the notes after them.", "values": {"formation_energy_eV_per_atom": -1.016, "energy_above_hull_meV_per_atom": 57, "cohesive_energy_eV_per_atom": 5.63, "band_gap_eV": 0.0, "states_at_fermi_level_per_eV_per_atom": 0.61, "unenhanced_sommerfeld_coefficient_mJ_per_K2_per_mol_of_atoms": 1.43, "density_g_per_cm3": 5.36, "volume_Å3_per_atom": 17.57, "magnetic_order": "ferromagnetic", "kind_of_order_is_decided_in_this_method": false, "net_moment_μB_per_formula_unit": 0.37, "dimensions_of_bonding": 3, "is_polar": false, "nearest_neighbours_Å": {"Rh–Si": 2.4, "Sc–Rh": 2.71}, "neighbours": {"Sc1": "4 Rh (2 at 2.84 and 2 at 2.99 Å), 5 Si at 2.85 to 3.12 Å and 6 Sc (2 at 3.30, 2 at 3.45 and 2 at 3.48 Å)", "Sc2": "4 Rh at 2.71 to 2.94 Å, 5 Si at 2.79 to 3.24 Å and 6 Sc at 3.30 to 3.64 Å", "Rh": "3 Si (2 at 2.40 and 1 at 2.45 Å), 6 Sc at 2.71 to 2.99 Å and 1 Rh at 2.81 Å", "Si1": "4 Rh (2 at 2.40 and 2 at 2.45 Å) and 8 Sc at 3.06 to 3.24 Å [distorted icosahedron]", "Si2": "2 Rh at 2.40 Å (111° apart) and 7 Sc at 2.79 to 2.96 Å"}, "shortest_distances_of_other_pairs_Å": {"Si–Si": 3.94}, "lowest_mixture_of_other_formulas": [{"formula": "ScRhSi", "space_group": "Pnma", "share_of_atoms": 0.6, "formation_energy_eV_per_atom": -1.174, "structure_is_from": "the Materials Project"}, {"formula": "Sc5Si3", "space_group": "P6_3/mcm", "share_of_atoms": 0.229, "formation_energy_eV_per_atom": -0.81, "structure_is_from": "the Materials Project"}, {"formula": "ScRh", "space_group": "Pm-3m", "share_of_atoms": 0.171, "formation_energy_eV_per_atom": -1.075, "structure_is_from": "the Materials Project"}], "energy_above_that_mixture_meV_per_atom": 57}, "structure": {"cell": {"a": 5.294, "b": 7.451, "c": 12.471}, "sites": [["Sc", "4d", 0.1247, 0.2396, 0.25], ["Sc", "8e", 0.3566, 0.6014, 0.104], ["Rh", "8e", 0.15, 0.5328, 0.5907], ["Si", "4c", 0.1234, 0.25, 0], ["Si", "4d", 0.3778, 0.8848, 0.25]], "relaxed_in": "r²SCAN", "before_relaxation": {"source": "a guess, made by putting other elements into another crystal's structure, and relaxing or resizing it with learned potentials", "space_group": "Pbcm", "cell": {"a": 5.298, "b": 7.307, "c": 12.487}, "sites": [["Sc", "4d", 0.1305, 0.2339, 0.25], ["Sc", "8e", 0.3543, 0.5975, 0.1019], ["Rh", "8e", 0.1321, 0.547, 0.5923], ["Si", "4c", 0.1685, 0.25, 0], ["Si", "4d", 0.3725, 0.8834, 0.25]]}}, "notes_on_the_results": {"notes": ["The magnetic order is undecided, since the lowest states are too close to rank with confidence. DFT often gives a metal weak moments that the real one lacks, so this one's may not be real."]}, "run_times": {"relaxation_and_ground_state": ["The learned potential PET-MAD, first guess at the structure, which DFT may not use (28 atoms): 8 s on 4 vCPUs (AMD EPYC).", "r²SCAN single point (28 atoms, 24 k-points, spin-polarised): 2.2 min on 4 vCPUs (Intel Xeon).", "r²SCAN single point, 15 runs: from 14 s (28 atoms, 96 k-points, light settings) to 5.4 min (28 atoms, 105 k-points, spin-polarised, light settings) on 16 vCPUs (Intel Xeon), summing to 21 min.", "r²SCAN relaxation (28 atoms, 105 k-points, 9 steps): 66 s on 16 vCPUs (Intel Xeon).", "r²SCAN single point with band energies (28 atoms, 180 k-points, bands at 118 k-points, spin-polarised): 2.6 min on 16 vCPUs (Intel Xeon).", "Together these used 6.7 vCPU-hours."]}}